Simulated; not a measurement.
{"formula": "CaPbHgO4", "space_group": "P2/m", "property": "relaxed structure and formation energy", "method": {"name": "r²SCAN", "program": "dft", "known_error": "On oxides and halides in our tests, it missed measured formation enthalpies by 0.07 eV per atom and volumes by 1% on average. Its competing phases and elements may have used any of our builds. Put on one zero, their energies agreed within 0.13 meV per atom in nine of ten, but about one magnetic run in fifty ended in another state."}, "notes": ["A learned potential took the relaxation's first steps, and DFT finished it. No distortion of lower symmetry was looked for, except any that an order of spins or orbitals brings, so the crystal may be unstable against one.", "The values with spin–orbit coupling rest on a further run, with no atom moved. All the others leave it out. In our tests on four compounds of Pb, formation energies lay 0.12 eV per atom below measured enthalpies on average without the coupling, and 0.03 below with it.", "The hull is built from a list of measured and predicted phases of these elements, in the same method. Most of those were relaxed by a learned potential and then loosely by DFT, which in a few left the potential's cell as it was.", "Without spin–orbit coupling, which lowers free atoms of Tl, Pb, Bi and Po, the cohesive energy is too high.", "A label such as Pb1 counts that element's sites, in the structure's order.", "The formation energy is relative to fcc Ca, fcc Pb, solid Hg and O₂ molecules.", "Our list of phases has no other structure of this formula, so none was compared."], "caution": "Some of these results are doubtful; see the notes after them.", "structure": {"cell": {"a": 5.778, "b": 3.385, "c": 10.013, "beta": 90.55}, "sites": [["Ca", "2m", 0.0643, 0, 0.6817], ["Pb", "1b", 0, 0.5, 0], ["Pb", "1h", 0.5, 0.5, 0.5], ["Hg", "2m", 0.437, 0, 0.1775], ["O", "2m", 0.2291, 0, 0.9465], ["O", "2m", 0.2553, 0, 0.4617], ["O", "2n", 0.1431, 0.5, 0.1981], ["O", "2n", 0.3521, 0.5, 0.6963]], "relaxed_in": "r²SCAN", "before_relaxation": {"source": "a calculated one, made by putting other elements into a structure from the Materials Project or the Crystallography Open Database and relaxing it with the learned potential PET-OMat", "space_group": "P2/m", "cell": {"a": 5.835, "b": 3.438, "c": 10.21, "beta": 90.92}, "sites": [["Ca", "2m", 0.0641, 0, 0.6806], ["Pb", "1b", 0, 0.5, 0], ["Pb", "1h", 0.5, 0.5, 0.5], ["Hg", "2m", 0.4363, 0, 0.1774], ["O", "2m", 0.233, 0, 0.9516], ["O", "2m", 0.2528, 0, 0.4636], ["O", "2n", 0.1376, 0.5, 0.1998], ["O", "2n", 0.3523, 0.5, 0.6951]]}}, "values": {"formation_energy_eV_per_atom": -1.481, "energy_above_hull_meV_per_atom": 37, "cohesive_energy_eV_per_atom": 3.87, "band_gap_eV": 0.66, "gap_is_direct": false, "least_direct_gap_eV": 0.95, "density_g_per_cm3": 8.68, "volume_Å3_per_atom": 13.99, "magnetic_order": "none", "formation_energy_with_spin_orbit_eV_per_atom": -1.441, "band_gap_with_spin_orbit_eV": 0.6, "least_direct_gap_with_spin_orbit_eV": 0.92, "dimensions_of_bonding": 3, "is_polar": false, "nearest_neighbours_Å": {"Pb–O": 2.14, "Hg–O": 2.3, "Ca–O": 2.33}, "neighbours": {"Ca": "7 O (6 at 2.33 to 2.47 and 1 at 2.81 Å)", "Pb1 and Pb2": "6 O at 2.14 to 2.24 Å [PbO₆ octahedron, angles 80 to 100°]", "Hg": "6 O at 2.30 to 2.60 Å [HgO₆ trigonal prism; 1 more O at 3.04 Å]", "O1": "2 Pb at 2.22 Å, 2 Hg at 2.30 and 2.60 Å and 1 Ca at 2.81 Å", "O2": "2 Pb at 2.24 Å and 2 Ca at 2.33 and 2.47 Å", "O3 and O4": "1 Pb at 2.14 to 2.15 Å, 2 Ca at 2.38 to 2.40 Å and 2 Hg at 2.41 to 2.43 Å"}, "shortest_distances_of_other_pairs_Å": {"Ca–Hg": 3.2, "Ca–Ca": 3.39, "Pb–Pb": 3.39, "Hg–Hg": 3.39, "Pb–Hg": 3.51, "Ca–Pb": 3.55}, "lowest_mixture_of_other_formulas": [{"formula": "CaPbO3", "space_group": "R-3", "share_of_atoms": 0.714, "formation_energy_eV_per_atom": -1.964, "structure_is_from": "OQMD"}, {"formula": "HgO", "space_group": "Pnma", "share_of_atoms": 0.286, "formation_energy_eV_per_atom": -0.403, "structure_is_from": "the Materials Project"}], "energy_above_that_mixture_meV_per_atom": 37}, "notes_on_the_results": {"notes": ["With a gap as narrow as this crystal's, r²SCAN can put the wrong valley lowest, as it does in Ge.", "Through its 7 O, Ca shares a face with 1 Hg, edges with 3 Ca, 4 Pb and 1 Hg, and corners with 2 Pb and 5 Hg. Through its 6 O, Pb1 shares edges with 4 Ca, 2 Pb and 4 Hg, and corners with 4 Hg. Through its 6 O, Pb2 shares edges with 4 Ca and 2 Pb, and corners with 4 Ca and 4 Hg. Through its 6 O, Hg shares a face with 1 Ca, edges with 1 Ca, 2 Pb and 3 Hg, and corners with 5 Ca and 4 Pb.", "No moments survive from a start with parallel spins.", "The band gap is indirect, from the zone-boundary point k = (0.5, 0.5, −0.5) to Γ. The least direct gap lies at Γ. Here k is in the reciprocal axes of the conventional cell.", "At its size, the gap in r²SCAN is typically 20 to 40% too narrow, by our tests, and can be under half the real one."]}, "run_times": {"relaxation_and_ground_state": ["The learned potential PET-MAD, first guess at the structure, which DFT may not use (14 atoms): 12 s on 4 vCPUs (AMD EPYC).", "r²SCAN single point, 3 runs (14 atoms): from 13 s (60 k-points) to 52 s (192 k-points) on 4 vCPUs (Intel Xeon), summing to 98 s.", "r²SCAN relaxation (14 atoms, 100 k-points, 6 steps): 5 s on 16 vCPUs (AMD EPYC).", "r²SCAN single point with band energies (14 atoms, 135 k-points, bands at 182 k-points): 7 s on 16 vCPUs (AMD EPYC).", "r²SCAN single point with band energies, 2 runs (14 atoms, 135 k-points): 22 s (bands at 10 k-points) and 25 s (bands at 20 k-points) on 4 vCPUs (Intel Xeon).", "r²SCAN+SOC single point with band energies (14 atoms, 60 k-points, bands at 14 k-points): 17 s on 16 vCPUs (Intel Xeon).", "Together these used 18 vCPU-minutes."]}}